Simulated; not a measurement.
{"material": "amorphous SiO₂/largely crystalline HfO₂ with an oxide layer of 50% Ra and 50% Yb", "family": "dipole layers between amorphous silica and largely crystalline hafnia", "design": {"dopant": "Yb", "codopant": "Ra", "share": 50}, "added_cations_1e14_per_cm2": {"Ra": 3.63, "Yb": 3.63}, "method": "Learned potentials made this structure. NEP89 quenched the two films, and PET-MAD relaxed them, and then, with every mass set to 25 u, melted the middle of the stack at 5000 K, held it at 3200 K for 4.5 ps, cooled it to 1400 K in 9 ps and then to 100 K, and relaxed it. r²SCAN in VASP at 420 eV (PAW, Γ point, dipole correction) then relaxed it for up to 12 steps, towards 0.12 eV/Å. Atoms tagged 0 stayed where the potentials put them, and those tagged 2 moved as one body. A threshold shift is the vacuum step of a blank, which is the same stack with a layer of HfO₂, less this stack's. The learned potential is poor for open 4f shells, so it melted Lu in place of Yb, and only the DFT relaxation tells the two apart. There Yb is trivalent, with its 4f electrons held in the core, so their levels are left out of the gap. Our DFT code has no PAW file of Eu, Gd or Yb with 4f in the core, so VASP calculated these cells. The undoped ones are our DFT code's.", "check_against_measurements": "This method missed its check: for six elements, differences between mean shifts were 0.32 V off, where 0.25 was allowed and predicting no change gives 0.44. That supports a large change's direction, and not its size. The other quantities are unchecked. No measured shift was compared for Ra. No measured shift was compared for Yb.", "limits": "There is no silicon channel, gate metal or fixed charge, and the layer was put at the interface by hand. The potentials have no explicit long-range electrostatics. PET-MAD's energies favour large dipoles more than r²SCAN's do, so it probably exaggerates differences between layers. The slab's free faces can set its gap. The melt's height is fixed by an assumed volume for each oxide, which the added thickness mostly repeats.", "note": "This is one small glass. Its step scatters from glass to glass by 0.6 to 1.2 V, depending on the layer, so only the mean of many is a prediction. A state's shares are of its weight inside VASP's PAW spheres, and another division would give other shares.", "zero_of_the_shifts": "The blank only adds HfO₂ to HfO₂, which should shift nothing, yet its vacuum step lies 0.26 ± 0.05 V from that of the stack with no layer, for an unknown cause. So the zero of these shifts is unsure by about that much, and those from the blank were mostly more negative than the measured ones.", "threshold_shift_of_all_cells_V": {"mean": -0.791, "standard_error": 0.085, "cells": 128, "mean_from_the_stack_with_no_layer": -0.526}, "r2SCAN": {"vacuum_step_hafnia_less_silica_eV": -0.354, "slab_gap_eV": 3.801, "highest_filled_state_shares": {"O": 0.9, "Si": 0.0, "Hf": 0.06, "Ra": 0.02, "Yb": 0.02}, "lowest_empty_state_shares": {"O": 0.17, "Si": 0.0, "Hf": 0.83, "Ra": 0.0, "Yb": 0.0}, "threshold_shift_V": -0.662, "largest_force_left_eV_per_angstrom": 0.419, "dopants": {"Ra": {"effective_coordination_number": 6.27, "oxygen_bond_angstrom": 2.847, "share_of_its_oxygens_on_Si": 0.2, "share_of_its_oxygens_on_Hf": 0.85}, "Yb": {"effective_coordination_number": 5.24, "oxygen_bond_angstrom": 2.208, "share_of_its_oxygens_on_Si": 0.6, "share_of_its_oxygens_on_Hf": 0.45}}, "Si_O_Si_bridges": 43, "oxygens_on_one_Si": 10, "O_O_bonds": 0}, "structure_from_the_learned_potentials": {"cell_angstrom": [10.5, 10.5, 30.0], "elements": "O Si O O O Si Si Si Si O O Si O O O O Si O O O O O O Si O Si O O O O O Si O O O O Si O O Si O O Si O Si Si O O O Si Si Si Si O Si Si O Si O O O Si Si O O O O O O O O O O Hf O O O Hf Hf Hf O O O Hf O O O O Hf Hf Hf Hf O Hf Hf O O O O O Hf Hf O O O Hf Hf Hf O O O O O O O Hf O O O O O O O Hf O O Hf Hf Hf O O Hf O O O O Hf O O O O O O Hf O Ra Ra Yb O O O O O Ra O Ra Yb Yb O O O Yb", "tags": "100111011111110000011000110101110111101010111000010100011101000001110001222211122121211111112122112221212221222211121112211212122111221122112212111111111111111111", "positions_angstrom": [[4.115, 0.877, 12.301], [4.524, 10.298, 5.998], [1.972, 4.996, 6.543], [3.214, 10.476, 9.946], [1.78, 4.611, 10.695], [3.044, 1.118, 11.074], [3.104, 3.962, 7.114], [9.379, 6.357, 12.151], [5.137, 8.202, 11.083], [1.958, 6.502, 12.5], [6.799, 6.903, 15.005], [2.105, 7.891, 11.737], [4.96, 8.022, 17.069], [7.672, 2.323, 9.818], [4.598, 0.019, 7.635], [3.506, 0.895, 5.334], [0.924, 6.164, 7.009], [7.426, 4.479, 6.391], [9.435, 8.549, 8.707], [0.912, 8.285, 10.615], [6.653, 0.854, 11.71], [1.912, 10.171, 6.939], [0.801, 6.593, 8.578], [9.848, 1.529, 6.342], [10.11, 10.154, 14.027], [7.001, 5.586, 14.102], [3.828, 8.836, 5.773], [9.158, 1.454, 12.072], [4.62, 3.964, 6.447], [8.943, 3.431, 17.02], [2.139, 3.904, 13.225], [10.366, 7.489, 9.551], [3.237, 8.404, 8.292], [4.369, 4.802, 10.984], [0.221, 2.591, 15.182], [1.884, 9.087, 12.831], [2.402, 9.262, 14.449], [7.57, 10.186, 7.591], [10.36, 5.1, 12.438], [2.565, 8.672, 6.818], [2.452, 0.325, 14.852], [9.697, 3.078, 6.748], [5.553, 0.193, 12.712], [5.97, 6.851, 11.119], [5.756, 5.314, 11.584], [2.15, 1.126, 6.217], [9.974, 0.565, 7.655], [9.91, 5.659, 6.625], [6.497, 2.114, 6.978], [3.208, 4.108, 10.124], [7.138, 0.727, 6.407], [8.036, 1.246, 10.959], [8.919, 4.444, 7.096], [8.658, 4.427, 8.715], [4.135, 9.626, 8.92], [7.376, 3.891, 9.544], [5.416, 9.049, 9.727], [1.472, 4.959, 12.258], [6.092, 4.233, 8.593], [1.571, 1.075, 11.776], [2.488, 2.455, 7.113], [8.942, 10.105, 8.473], [6.124, 3.7, 7.049], [1.508, 7.546, 6.335], [8.492, 1.073, 5.562], [7.03, 4.514, 10.973], [8.743, 0.006, 10.071], [9.382, 6.652, 10.536], [3.309, 4.565, 8.579], [6.03, 0.002, 5.462], [0.724, 1.404, 5.485], [3.336, 2.509, 10.32], [3.611, 2.795, 22.848], [5.361, 3.911, 23.129], [0.114, 5.321, 22.647], [5.354, 5.282, 24.598], [1.573, 3.691, 21.056], [7.384, 0.215, 20.617], [8.567, 2.599, 18.857], [7.114, 1.328, 24.239], [7.112, 0.072, 22.657], [8.454, 9.028, 15.904], [1.86, 0.032, 24.611], [9.889, 8.216, 14.795], [7.108, 8.045, 22.84], [5.857, 6.816, 20.234], [1.652, 9.1, 21.067], [10.239, 5.353, 18.119], [3.957, 6.059, 20.632], [3.441, 9.881, 20.441], [0.56, 1.863, 20.866], [5.563, 8.388, 18.866], [3.599, 5.322, 22.647], [0.156, 4.375, 16.264], [8.865, 3.91, 23.132], [8.858, 5.285, 24.599], [8.827, 9.17, 21.017], [3.678, 7.918, 19.762], [8.866, 0.032, 24.609], [5.362, 0.033, 24.612], [5.359, 9.163, 23.139], [7.296, 5.414, 20.502], [3.608, 0.071, 22.655], [8.943, 0.784, 17.745], [0.114, 2.795, 22.85], [3.605, 6.573, 24.233], [1.862, 3.912, 23.136], [10.497, 8.032, 20.47], [0.113, 0.073, 22.651], [0.107, 8.047, 22.843], [5.365, 2.475, 24.658], [1.854, 7.726, 24.662], [9.188, 1.217, 20.472], [8.886, 3.922, 20.906], [7.313, 4.466, 18.754], [3.613, 1.326, 24.239], [6.971, 9.846, 18.853], [7.466, 4.457, 15.126], [9.148, 6.445, 20.454], [1.864, 2.475, 24.666], [5.359, 7.723, 24.661], [5.394, 4.386, 21.037], [5.936, 0.196, 14.264], [7.106, 6.576, 24.228], [0.143, 2.842, 19.144], [7.104, 5.321, 22.643], [8.595, 9.203, 17.867], [8.859, 9.163, 23.135], [0.113, 1.324, 24.239], [2.156, 1.012, 20.078], [3.742, 8.424, 14.533], [0.11, 4.933, 20.063], [7.115, 2.796, 22.845], [8.855, 7.725, 24.659], [5.445, 9.606, 21.0], [4.175, 10.211, 18.686], [1.857, 9.163, 23.136], [3.607, 8.046, 22.848], [7.515, 7.472, 18.09], [9.881, 6.244, 15.592], [1.858, 5.283, 24.609], [8.863, 2.476, 24.665], [10.418, 8.744, 18.581], [0.107, 6.577, 24.232], [6.825, 1.892, 19.708], [2.445, 6.805, 17.417], [1.117, 0.685, 17.351], [5.667, 8.64, 15.221], [9.787, 7.815, 12.797], [3.548, 7.912, 11.066], [5.704, 5.146, 13.189], [3.61, 5.144, 19.039], [1.995, 4.322, 16.64], [8.2, 1.801, 14.873], [5.54, 9.083, 12.371], [4.383, 2.729, 19.148], [8.044, 5.628, 17.025], [10.4, 10.123, 12.022], [8.032, 5.977, 12.898], [1.273, 8.535, 15.422], [1.374, 6.486, 20.284], [1.628, 2.0, 13.809]]}, "structure_after_r2SCAN": {"cell_angstrom": [10.5, 10.5, 30.0], "elements": "O Si O O O Si Si Si Si O O Si O O O O Si O O O O O O Si O Si O O O O O Si O O O O Si O O Si O O Si O Si Si O O O Si Si Si Si O Si Si O Si O O O Si Si O O O O O O O O O O Hf O O O Hf Hf Hf O O O Hf O O O O Hf Hf Hf Hf O Hf Hf O O O O O Hf Hf O O O Hf Hf Hf O O O O O O O Hf O O O O O O O Hf O O Hf Hf Hf O O Hf O O O O Hf O O O O O O Hf O Ra Ra Yb O O O O O Ra O Ra Yb Yb O O O Yb", "tags": "100111011111110000011000110101110111101010111000010100011101000001110001222211122121211111112122112221212221222211121112211212122111221122112212111111111111111111", "positions_angstrom": [[4.237, 0.896, 12.126], [4.524, 10.298, 5.998], [1.972, 4.996, 6.543], [3.205, 10.531, 9.861], [1.765, 4.739, 10.674], [3.059, 1.154, 11.024], [3.104, 3.962, 7.114], [9.341, 6.53, 12.178], [5.206, 8.312, 11.115], [2.042, 6.519, 12.545], [6.726, 7.262, 14.919], [2.142, 7.923, 11.792], [4.663, 8.568, 17.092], [7.686, 2.374, 9.832], [4.598, 0.019, 7.635], [3.506, 0.895, 5.334], [0.924, 6.164, 7.009], [7.426, 4.479, 6.391], [9.435, 8.549, 8.707], [0.968, 8.245, 10.607], [6.875, 0.98, 11.857], [1.912, 10.171, 6.939], [0.801, 6.593, 8.578], [9.848, 1.529, 6.342], [10.12, 10.436, 13.805], [6.901, 5.888, 14.098], [3.828, 8.836, 5.773], [9.422, 1.662, 11.923], [4.62, 3.964, 6.447], [8.773, 3.928, 17.051], [1.928, 3.81, 13.136], [10.38, 7.494, 9.561], [3.237, 8.404, 8.292], [4.366, 4.876, 10.97], [-0.089, 2.989, 15.145], [1.79, 9.15, 12.8], [2.265, 9.616, 14.378], [7.57, 10.186, 7.591], [10.338, 5.287, 12.463], [2.565, 8.672, 6.818], [2.18, 0.705, 14.611], [9.697, 3.078, 6.748], [5.645, 0.304, 12.696], [5.988, 6.933, 11.036], [5.739, 5.427, 11.568], [2.15, 1.126, 6.217], [9.974, 0.565, 7.655], [9.91, 5.659, 6.625], [6.497, 2.114, 6.978], [3.186, 4.172, 10.141], [7.138, 0.727, 6.407], [8.174, 1.367, 10.98], [8.919, 4.444, 7.096], [8.658, 4.427, 8.715], [4.135, 9.626, 8.92], [7.367, 3.933, 9.566], [5.437, 9.117, 9.721], [1.432, 5.017, 12.258], [6.092, 4.233, 8.593], [1.569, 1.035, 11.625], [2.488, 2.455, 7.113], [8.942, 10.105, 8.473], [6.124, 3.7, 7.049], [1.508, 7.546, 6.335], [8.492, 1.073, 5.562], [7.001, 4.57, 10.988], [8.766, 0.06, 10.061], [9.354, 6.719, 10.54], [3.309, 4.565, 8.579], [6.03, 0.002, 5.462], [0.724, 1.404, 5.485], [3.317, 2.58, 10.316], [3.382, 3.465, 22.852], [5.132, 4.582, 23.133], [-0.115, 5.992, 22.651], [5.125, 5.953, 24.602], [1.316, 4.332, 21.07], [7.146, 0.793, 20.612], [8.327, 3.11, 18.854], [6.885, 1.999, 24.243], [6.882, 0.742, 22.661], [8.488, 9.549, 15.874], [1.631, 0.703, 24.615], [9.801, 8.592, 14.761], [6.879, 8.716, 22.844], [5.686, 7.438, 20.169], [1.431, 9.722, 21.088], [10.028, 5.932, 18.078], [3.794, 6.69, 20.629], [3.207, 10.51, 20.442], [0.31, 2.495, 20.893], [5.321, 8.994, 18.844], [3.37, 5.993, 22.652], [-0.057, 4.726, 16.259], [8.636, 4.581, 23.136], [8.629, 5.956, 24.603], [8.614, 9.796, 21.047], [3.475, 8.549, 19.803], [8.637, 0.703, 24.613], [5.132, 0.704, 24.616], [5.13, 9.834, 23.143], [7.088, 5.995, 20.502], [3.379, 0.741, 22.659], [8.677, 1.326, 17.734], [-0.116, 3.466, 22.854], [3.376, 7.244, 24.237], [1.632, 4.583, 23.14], [10.277, 8.634, 20.514], [-0.116, 0.744, 22.655], [-0.122, 8.718, 22.847], [5.136, 3.146, 24.663], [1.624, 8.396, 24.666], [8.926, 1.837, 20.503], [8.652, 4.58, 20.977], [7.162, 5.033, 18.76], [3.383, 1.996, 24.243], [6.807, 10.331, 18.891], [7.282, 4.811, 15.199], [8.9, 7.066, 20.409], [1.635, 3.146, 24.67], [5.13, 8.394, 24.665], [5.186, 5.042, 21.047], [5.885, 0.412, 14.272], [6.877, 7.246, 24.232], [-0.154, 3.469, 19.21], [6.875, 5.992, 22.647], [8.437, 9.757, 17.849], [8.63, 9.834, 23.139], [-0.116, 1.995, 24.243], [1.906, 1.639, 20.113], [3.684, 8.913, 14.51], [-0.15, 5.54, 20.037], [6.886, 3.467, 22.849], [8.626, 8.396, 24.664], [5.21, 10.262, 21.015], [3.93, 10.847, 18.68], [1.628, 9.834, 23.14], [3.378, 8.717, 22.853], [7.296, 8.046, 17.9], [9.78, 6.647, 15.524], [1.629, 5.954, 24.614], [8.633, 3.146, 24.67], [10.209, 9.319, 18.626], [-0.122, 7.248, 24.237], [6.57, 2.412, 19.621], [2.086, 7.353, 17.489], [1.128, 1.495, 17.312], [5.58, 8.961, 15.288], [9.722, 8.016, 12.757], [3.609, 8.06, 11.18], [5.623, 5.399, 13.177], [3.421, 5.803, 19.049], [1.657, 4.338, 16.919], [7.911, 2.146, 15.151], [5.72, 9.191, 12.359], [4.116, 3.373, 19.121], [7.925, 6.144, 17.033], [10.434, 10.091, 11.819], [7.979, 6.133, 12.891], [1.163, 8.879, 15.37], [1.108, 7.098, 20.262], [0.857, 2.015, 13.568]]}, "run_times": ["melt and quench of 2 cells with the learned potential PET-MAD, 64 runs (162 atoms): 2,057 to 6,083 s each on 4 vCPUs (AMD EPYC, Intel Xeon).", "r²SCAN relaxation in VASP, 128 runs (162 atoms): 1,213 to 7,098 s each on 16 vCPUs (AMD EPYC, Intel Xeon).", "HSE06 single point in VASP, 4 runs (162 atoms): 1,849 to 2,240 s each on 16 vCPUs (AMD EPYC, Intel Xeon)."]}